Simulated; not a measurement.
{"formula": "AgTaTe4", "space_group": "P-1", "property": "band gap", "method": {"name": "HSE06, without phonons or spin–orbit coupling, but for the values that name the coupling", "program": "dft", "known_error": "In our tests HSE06 closed several narrow gaps, of up to 0.3 eV, and an optical one of 0.75 eV. A zero can also be false where the real crystal has a lower symmetry."}, "notes": ["The calculation keeps the crystal's symmetry, so it could miss a gap that needs orbitals or charges to order, or atoms to pair.", "The remaining notes are on the crystal's structure and ground state.", "r²SCAN+rVV10 puts Cu's and Ag's filled d levels too high, so such a compound's gap is typically 0.6 to 1.1 eV too narrow, and can close."], "values": {"band_gap_eV": 0.0, "band_gap_with_spin_orbit_eV": 0.0}, "structure": {"cell": {"a": 6.616, "b": 6.635, "c": 7.874, "alpha": 107.45, "beta": 104.59, "gamma": 90.51}, "sites": [["Ag", "2i", 0.2113, 0.3824, 0.0413], ["Ta", "2i", 0.2491, 0.0031, 0.4985], ["Te", "2i", 0.0418, 0.3799, 0.6422], ["Te", "2i", 0.0917, 0.9775, 0.7991], ["Te", "2i", 0.4032, 0.7937, 0.1861], ["Te", "2i", 0.4622, 0.283, 0.368]], "relaxed_in": "r²SCAN+rVV10", "starting_structure": "a calculated one from the Alexandria database"}, "ground_state": {"method": "r²SCAN+rVV10", "program": "dft", "energy_above_hull_meV_per_atom": 40, "band_gap_eV": 0.0, "band_gap_with_spin_orbit_eV": 0.0, "magnetic_order": "none"}, "notes_on_the_results": {"notes": ["The valence and conduction bands overlap, by at least 0.26 eV.", "When HSE06 is made self-consistent with spin–orbit coupling, any gap is still under 0.05 eV."]}, "run_times": {"this_property": ["HSE06 single point with band energies (12 atoms, 48 k-points, bands at 12 k-points): 69 s on 32 vCPUs (Intel Xeon).", "HSE06 single point (12 atoms, 48 k-points): 36 s on 32 vCPUs (Intel Xeon).", "HSE06+SOC single point with band energies (12 atoms, 48 k-points, bands at 3 k-points): 8.2 min on 16 vCPUs (Intel Xeon).", "Together these used 3.1 vCPU-hours."]}}